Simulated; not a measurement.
{"material": "amorphous SiO₂/largely crystalline HfO₂ with an oxide layer of 75% Lu and 25% Ti", "family": "dipole layers between amorphous silica and largely crystalline hafnia", "design": {"dopant": "Lu", "codopant": "Ti", "share": 25}, "added_cations_1e14_per_cm2": {"Lu": 5.44, "Ti": 1.81}, "method": "Learned potentials made this structure. NEP89 quenched the two films, and PET-MAD relaxed them, and then, with every mass set to 25 u, melted the middle of the stack at 5000 K, held it at 3200 K for 4.5 ps, cooled it to 1400 K in 9 ps and then to 100 K, and relaxed it. r²SCAN at 500 eV (PAW, Γ point, dipole correction) then relaxed it for up to 12 steps, towards 0.12 eV/Å. Atoms tagged 0 stayed where the potentials put them, and those tagged 2 moved as one body. The undoped stacks' and crystalline oxides' values were calculated beforehand in the DFT code, with the same PAW files. A threshold shift is the vacuum step of a blank, which is the same stack with a layer of HfO₂, less this stack's.", "check_against_measurements": "This method missed its check: for six elements, differences between mean shifts were 0.32 V off, where 0.25 was allowed and predicting no change gives 0.44. That supports a large change's direction, and not its size. The other quantities are unchecked. No measured shift was compared for Lu. Measured with Ti alone, in other stacks: about +0.25 V for 1 nm of its oxide (Maeng et al., Applied Physics Letters 96, 082905, 2010).", "limits": "There is no silicon channel, gate metal or fixed charge, and the layer was put at the interface by hand. The potentials have no explicit long-range electrostatics. PET-MAD's energies favour large dipoles more than r²SCAN's do, so it probably exaggerates differences between layers. The slab's free faces can set its gap. The melt's height is fixed by an assumed volume for each oxide, which the added thickness mostly repeats.", "note": "This is one small glass. Its step scatters from glass to glass by 0.6 to 1.2 V, depending on the layer, so only the mean of many is a prediction. A state's shares are as the DFT code divides it among the atoms, and another division would give other shares.", "zero_of_the_shifts": "The blank only adds HfO₂ to HfO₂, which should shift nothing, yet its vacuum step lies 0.26 ± 0.05 V from that of the stack with no layer, for an unknown cause. So the zero of these shifts is unsure by about that much, and those from the blank were mostly more negative than the measured ones. This layer's mean shift is negative from the blank and positive from the stack with no layer, so the calculation doesn't show which way it moves a threshold.", "threshold_shift_of_all_cells_V": {"mean": -0.221, "standard_error": 0.071, "cells": 128, "mean_from_the_stack_with_no_layer": 0.044}, "r2SCAN": {"vacuum_step_hafnia_less_silica_eV": -0.871, "slab_gap_eV": 2.897, "highest_filled_state_shares": {"O": 0.84, "Si": 0.01, "Hf": 0.0, "Ti": 0.01, "Lu": 0.14}, "lowest_empty_state_shares": {"O": 0.22, "Si": 0.0, "Hf": 0.01, "Ti": 0.73, "Lu": 0.03}, "threshold_shift_V": 0.137, "largest_force_left_eV_per_angstrom": 0.4, "dopants": {"Lu": {"effective_coordination_number": 5.09, "oxygen_bond_angstrom": 2.222, "share_of_its_oxygens_on_Si": 0.41, "share_of_its_oxygens_on_Hf": 0.59}, "Ti": {"effective_coordination_number": 4.47, "oxygen_bond_angstrom": 1.911, "share_of_its_oxygens_on_Si": 0.22, "share_of_its_oxygens_on_Hf": 0.67}}, "Si_O_Si_bridges": 41, "oxygens_on_one_Si": 14, "O_O_bonds": 0}, "structure_from_the_learned_potentials": {"cell_angstrom": [10.5, 10.5, 29.0], "elements": "O O Si O O O O O O O Si O O O Si Si O O Si Si O O Si Si O O Si O Si Si O Si Si Si Si Si O Si Si O Si O Si O O O O O Si O O O O O O Si O O O O O O O Si O O Si O O O O O O Hf Hf Hf O O O Hf O O O O O Hf O O O Hf Hf Hf O O O Hf O O O O O Hf O O O O O O O Hf O O O O Hf O Hf O O Hf Hf O O O Hf O O O O O Hf O Hf Hf Hf Hf O Hf O O O Hf O Hf O O Ti Lu Lu O O Lu O Lu Lu O O O O O O Ti O O Lu", "tags": "101000101101001011110110100000111000111111111010111100001000001000010111221122212111221111121222212112122121221211111212211122222221111211122221111111111111111111111", "positions_angstrom": [[8.447, 8.729, 10.064], [10.096, 2.97, 6.072], [2.851, 9.518, 10.229], [10.276, 7.886, 8.195], [8.275, 9.634, 7.552], [0.673, 5.413, 7.314], [5.34, 4.263, 10.705], [6.567, 9.819, 5.407], [1.201, 6.482, 9.817], [0.605, 3.114, 15.355], [7.968, 6.648, 6.421], [5.839, 3.775, 14.844], [10.433, 0.871, 7.617], [6.603, 4.826, 8.413], [4.541, 3.043, 14.154], [10.237, 1.318, 6.062], [3.945, 4.025, 13.042], [0.105, 1.61, 13.256], [9.302, 1.53, 12.273], [9.956, 6.87, 13.306], [8.426, 7.992, 5.565], [3.058, 3.196, 10.824], [6.326, 6.526, 16.265], [3.906, 7.888, 7.971], [0.842, 6.812, 12.454], [9.047, 0.356, 5.438], [1.273, 0.52, 8.448], [5.052, 3.951, 6.591], [8.095, 9.594, 5.939], [8.754, 8.41, 8.504], [7.326, 2.599, 9.496], [1.911, 6.877, 11.238], [3.243, 2.005, 9.776], [2.573, 0.771, 5.908], [4.541, 2.48, 7.042], [5.128, 10.182, 6.072], [5.04, 1.621, 13.559], [0.509, 1.555, 14.831], [8.333, 9.101, 11.647], [3.612, 3.051, 15.502], [6.671, 4.096, 9.838], [3.166, 5.837, 11.386], [3.914, 4.401, 11.485], [3.626, 3.494, 17.866], [9.445, 5.333, 13.472], [2.347, 10.496, 7.343], [8.389, 3.546, 15.496], [4.578, 6.407, 7.822], [8.838, 3.208, 9.84], [8.101, 4.518, 10.611], [6.284, 5.815, 12.613], [6.832, 9.326, 12.304], [7.896, 7.128, 7.99], [5.435, 1.147, 6.754], [3.135, 2.264, 6.246], [9.962, 4.317, 7.034], [9.698, 2.309, 10.86], [4.354, 2.448, 8.649], [2.32, 7.533, 7.732], [6.473, 6.124, 6.064], [8.878, 5.3, 6.311], [1.109, 0.936, 5.227], [3.956, 8.68, 9.373], [0.96, 6.769, 8.208], [9.624, 3.639, 8.481], [4.681, 8.892, 6.957], [5.628, 5.337, 7.215], [1.792, 1.911, 9.064], [3.78, 10.468, 5.148], [8.843, 7.828, 12.556], [6.107, 5.307, 17.385], [1.37, 9.866, 9.578], [5.834, 5.64, 21.841], [7.089, 2.138, 23.423], [1.807, 0.108, 17.175], [7.586, 2.348, 19.769], [8.557, 5.642, 22.028], [5.835, 2.138, 21.841], [5.797, 0.389, 23.797], [5.588, 5.687, 19.53], [5.795, 7.395, 23.797], [7.272, 0.481, 20.259], [8.684, 9.101, 18.689], [3.686, 0.853, 17.725], [0.542, 3.89, 23.789], [9.673, 7.39, 22.316], [5.498, 9.242, 18.65], [4.471, 7.329, 20.281], [7.41, 6.195, 15.088], [8.178, 1.727, 16.132], [0.156, 9.081, 19.522], [7.091, 9.137, 23.423], [7.194, 6.965, 19.646], [3.309, 2.141, 22.037], [5.837, 9.135, 21.839], [9.672, 3.89, 22.315], [0.543, 0.39, 23.79], [9.64, 3.626, 20.101], [8.559, 9.139, 22.029], [2.068, 2.79, 19.964], [7.452, 0.052, 14.965], [4.421, 7.393, 22.327], [7.24, 4.45, 19.775], [8.238, 7.388, 23.846], [2.984, 3.89, 23.849], [0.431, 9.069, 17.451], [5.796, 3.892, 23.798], [1.898, 7.632, 19.632], [8.236, 3.89, 23.841], [1.834, 9.139, 23.422], [1.862, 10.212, 19.279], [0.542, 7.39, 23.79], [0.984, 1.946, 17.823], [3.238, 8.918, 17.216], [8.829, 5.717, 19.412], [10.07, 0.546, 20.166], [3.9, 2.098, 19.419], [0.585, 5.634, 21.833], [8.466, 2.053, 18.06], [1.835, 5.638, 23.421], [7.09, 5.64, 23.422], [9.16, 6.174, 17.498], [9.801, 7.278, 20.236], [4.228, 0.302, 20.292], [9.672, 0.391, 22.317], [3.307, 9.143, 22.037], [2.983, 0.391, 23.852], [3.307, 5.642, 22.035], [0.582, 2.138, 21.835], [8.238, 0.389, 23.844], [4.423, 0.391, 22.328], [3.73, 6.093, 18.282], [1.905, 3.654, 16.857], [3.543, 9.05, 19.38], [7.041, 9.11, 19.85], [4.423, 3.893, 22.326], [5.8, 2.563, 18.8], [5.328, 3.316, 16.839], [4.888, 6.756, 15.472], [0.584, 9.135, 21.835], [8.555, 2.139, 22.028], [1.836, 2.14, 23.421], [2.981, 7.39, 23.85], [2.401, 5.682, 19.751], [4.242, 4.244, 20.238], [3.507, 0.515, 10.47], [0.434, 2.212, 19.695], [3.034, 6.9, 16.494], [9.857, 5.132, 15.609], [1.587, 5.448, 15.992], [7.95, 2.139, 12.903], [9.041, 8.223, 16.695], [9.171, 10.445, 11.892], [5.26, 9.998, 16.645], [7.486, 4.35, 13.467], [5.165, 9.472, 14.45], [10.068, 7.344, 14.874], [6.115, 1.527, 16.453], [2.481, 8.424, 11.374], [6.807, 8.033, 16.7], [1.858, 0.758, 15.257], [6.236, 0.168, 13.671], [1.196, 4.805, 18.51], [9.882, 0.765, 15.707], [6.241, 7.471, 13.634]]}, "structure_after_r2SCAN": {"cell_angstrom": [10.5, 10.5, 29.0], "elements": "O O Si O O O O O O O Si O O O Si Si O O Si Si O O Si Si O O Si O Si Si O Si Si Si Si Si O Si Si O Si O Si O O O O O Si O O O O O O Si O O O O O O O Si O O Si O O O O O O Hf Hf Hf O O O Hf O O O O O Hf O O O Hf Hf Hf O O O Hf O O O O O Hf O O O O O O O Hf O O O O Hf O Hf O O Hf Hf O O O Hf O O O O O Hf O Hf Hf Hf Hf O Hf O O O Hf O Hf O O Ti Lu Lu O O Lu O Lu Lu O O O O O O Ti O O Lu", "tags": "101000101101001011110110100000111000111111111010111100001000001000010111221122212111221111121222212112122121221211111212211122222221111211122221111111111111111111111", "positions_angstrom": [[8.48, 8.786, 10.029], [10.096, 2.97, 6.072], [2.886, 9.567, 10.211], [10.276, 7.886, 8.195], [8.275, 9.634, 7.552], [0.673, 5.413, 7.314], [5.436, 4.127, 10.692], [6.567, 9.819, 5.407], [1.265, 6.494, 9.803], [1.028, 2.998, 15.205], [7.968, 6.648, 6.421], [6.138, 3.923, 14.516], [10.433, 0.871, 7.617], [6.603, 4.826, 8.413], [4.894, 3.062, 13.88], [10.237, 1.318, 6.062], [4.047, 4.057, 12.942], [0.68, 1.582, 13.009], [9.746, 1.404, 12.251], [10.297, 6.861, 13.15], [8.426, 7.992, 5.565], [3.044, 3.27, 10.759], [6.736, 6.552, 16.027], [3.906, 7.888, 7.971], [1.23, 6.687, 12.434], [9.047, 0.356, 5.438], [1.273, 0.52, 8.448], [5.052, 3.951, 6.591], [8.095, 9.594, 5.939], [8.754, 8.41, 8.504], [7.406, 2.561, 9.464], [2.129, 6.882, 11.133], [3.232, 2.035, 9.765], [2.573, 0.771, 5.908], [4.541, 2.48, 7.042], [5.128, 10.182, 6.072], [5.513, 1.737, 13.2], [1.056, 1.454, 14.604], [8.666, 9.128, 11.599], [4.056, 2.927, 15.271], [6.739, 4.05, 9.804], [3.428, 5.901, 11.153], [4.004, 4.41, 11.387], [4.198, 3.565, 17.59], [9.776, 5.334, 13.274], [2.347, 10.496, 7.343], [8.76, 3.652, 15.26], [4.578, 6.407, 7.822], [8.907, 3.154, 9.846], [8.155, 4.446, 10.638], [6.488, 6.034, 12.335], [7.253, 9.459, 12.354], [7.896, 7.128, 7.99], [5.435, 1.147, 6.754], [3.135, 2.264, 6.246], [9.962, 4.317, 7.034], [9.791, 2.307, 10.87], [4.354, 2.448, 8.649], [2.32, 7.533, 7.732], [6.473, 6.124, 6.064], [8.878, 5.3, 6.311], [1.109, 0.936, 5.227], [3.978, 8.723, 9.342], [0.96, 6.769, 8.208], [9.624, 3.639, 8.481], [4.681, 8.892, 6.957], [5.628, 5.337, 7.215], [1.783, 1.919, 9.05], [3.78, 10.468, 5.148], [9.262, 7.81, 12.333], [6.646, 5.27, 17.069], [1.392, 9.867, 9.574], [6.602, 5.61, 21.525], [7.857, 2.108, 23.106], [2.599, 0.087, 16.938], [8.261, 2.32, 19.338], [9.325, 5.613, 21.712], [6.603, 2.109, 21.524], [6.565, 0.36, 23.481], [6.301, 5.683, 19.22], [6.563, 7.365, 23.481], [8.022, 0.488, 19.978], [9.419, 9.118, 18.397], [4.413, 0.963, 17.392], [1.31, 3.861, 23.473], [10.441, 7.361, 21.999], [6.227, 9.313, 18.497], [5.28, 7.343, 19.991], [7.671, 6.299, 14.718], [8.729, 1.724, 15.663], [0.906, 9.013, 19.177], [7.859, 9.107, 23.106], [7.921, 6.946, 19.355], [4.077, 2.112, 21.721], [6.605, 9.106, 21.523], [10.44, 3.861, 21.998], [1.311, 0.36, 23.474], [10.347, 3.522, 19.754], [9.327, 9.11, 21.713], [2.755, 3.103, 19.715], [7.94, -0.303, 15.078], [5.189, 7.364, 22.011], [7.97, 4.42, 19.358], [9.006, 7.359, 23.529], [3.752, 3.861, 23.533], [1.196, 8.987, 17.11], [6.564, 3.863, 23.482], [2.629, 7.57, 19.347], [9.004, 3.861, 23.525], [2.602, 9.11, 23.106], [2.589, 10.19, 19.004], [1.31, 7.361, 23.474], [1.705, 1.902, 17.637], [4.0, 8.968, 17.052], [9.542, 5.731, 19.034], [10.826, 0.517, 19.864], [4.557, 2.171, 19.139], [1.353, 5.605, 21.517], [9.019, 1.943, 17.611], [2.603, 5.609, 23.105], [7.858, 5.611, 23.106], [9.702, 6.256, 17.155], [10.528, 7.252, 19.918], [4.882, 0.362, 19.993], [10.44, 0.362, 22.0], [4.075, 9.113, 21.72], [3.751, 0.362, 23.536], [4.076, 5.612, 21.719], [1.35, 2.109, 21.519], [9.006, 0.36, 23.528], [5.191, 0.362, 22.012], [4.357, 6.044, 18.1], [2.469, 3.636, 16.553], [4.279, 9.021, 19.203], [7.807, 9.1, 19.605], [5.191, 3.863, 22.009], [6.451, 2.493, 18.359], [5.85, 3.293, 16.499], [5.234, 6.858, 15.382], [1.352, 9.106, 21.518], [9.323, 2.11, 21.712], [2.604, 2.11, 23.105], [3.749, 7.361, 23.534], [3.01, 5.478, 19.481], [5.07, 4.154, 19.937], [3.518, 0.561, 10.466], [1.163, 2.204, 19.465], [3.379, 6.954, 16.5], [10.351, 5.107, 15.392], [2.131, 5.389, 15.678], [8.469, 1.767, 13.198], [9.554, 8.473, 16.328], [9.667, 10.369, 11.743], [5.99, 9.979, 16.486], [7.745, 4.619, 13.224], [5.52, 9.655, 14.334], [10.466, 7.348, 14.68], [6.639, 1.555, 15.754], [2.584, 8.454, 11.344], [7.308, 7.976, 16.55], [2.412, 0.695, 15.016], [6.732, 0.321, 13.746], [1.698, 4.927, 18.178], [10.377, 0.602, 15.338], [6.383, 7.624, 13.481]]}, "run_times": ["melt and quench of 2 cells with the learned potential PET-MAD, 64 runs (165 atoms): 2,186 to 5,502 s each on 4 vCPUs (AMD EPYC, Intel Xeon).", "r²SCAN relaxation, 128 runs (165 atoms): 105 to 862 s each on 16 vCPUs (AMD EPYC, Intel Xeon).", "HSE06 single point, 4 runs (165 atoms): 472 to 562 s each on 16 vCPUs (AMD EPYC)."]}